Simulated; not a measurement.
{"formula": "La7Sc", "space_group": "Fm-3m", "property": "orbital make-up of the electronic states", "method": {"name": "r²SCAN, with Löwdin's projections of the states", "program": "our DFT code", "known_error": "In our tests on 61 crystals, our DFT code and VASP agreed within 0.05 eV on a centre and 1 point on a share nine times in ten, but another choice of orbitals often changes a share by 10 to 60% of itself, and typically moves a centre by 0.1 eV, or by 0.3 for an early metal's d and 0.7 for a metal's p."}, "notes": ["Our DFT code projects the states on free atoms' orbitals, made orthogonal by Löwdin's method, and our own script averages over energy, so counts and shares are approximate.", "A shell's centre is the mean energy of the middle 80% of its filled states, over all its element's atoms, and its marks are the means around their 10% and 90% points. Its count includes its share of the bonds, so a formally empty shell has one too.", "Energies are from the Fermi level, and states are counted down to −12 eV, or −17 for La 5d and Sc 3d. A shell may have gaps between its marks, so its centre is a mean and needn't be a level. Weight in a distant band can pull a mark far out, and the centre too.", "Densities of states are of both spins, and are converged to about 5%, except beside narrow peaks and in dips. Those at the Fermi level are averaged over about 0.1 eV, so beside a steep edge they take in its tail.", "The rest of the states lies in shells that aren't named, such as most elements' outer s, or in no orbital, as between the atoms. Most metals' empty p shells aren't projected on, so their neighbours' counts and shares take in part of that weight.", "The d shells of La and Sc are wide enough to take in part of the neighbours' states, so their weight in the filled states and at the Fermi level can be too high.", "The f shell of La is empty in the free atom, so its count is mixed in from other states, and its weight in the filled states and at the Fermi level depends much on the projection."], "caution": "The crystal's structure or ground state is in some doubt; see the notes after the results.", "structure": {"cell": {"a": 10.406}, "sites": [["La", "4a", 0, 0, 0], ["La", "24d", 0, 0.25, 0.25], ["Sc", "4b", 0.5, 0.5, 0.5]], "relaxed_in": "r²SCAN", "starting_structure": "a calculated one from the Alexandria database"}, "values": {"filled_shells": {"La 5d": {"electrons_per_atom": 2.4, "centre_eV": -0.96, "lower_mark_eV": -1.8, "upper_mark_eV": -0.2}, "La 4f": {"electrons_per_atom": 0.1, "centre_eV": -0.6, "lower_mark_eV": -1.4, "upper_mark_eV": -0.1}, "Sc 3d": {"electrons_per_atom": 1.4, "centre_eV": -0.78, "lower_mark_eV": -1.5, "upper_mark_eV": -0.2}}, "states_at_the_fermi_level_per_eV_per_atom": 1.38, "mean_states_per_eV_per_atom_in_ranges_from_the_fermi_level": {"−1.5 to 0 eV": 1.52, "−0.3 to 0 eV": 1.15, "0 to 0.3 eV": 1.69, "0 to 1.5 eV": 1.8}, "shares_at_the_fermi_level_percent": {"La 5d": 69, "Sc 3d": 14, "La 4f": 9, "the rest": 8}, "states_at_the_fermi_level_per_eV_per_atom_of_its_element": {"La 5d": 1.09, "La 4f": 0.14, "Sc 3d": 1.6}}, "ground_state": {"method": "r²SCAN", "program": "our DFT code", "energy_above_hull_meV_per_atom": 28, "magnetic_order": "antiferromagnetic"}, "notes_on_the_results": {"notes": ["Within 1.5 eV of the Fermi level the density of states, per eV and atom and averaged over about 0.1 eV, is highest (2.23) at the upper end of that range. Within 1.5 eV of the Fermi level it is lowest (1.11) at −0.30 eV.", "The remaining notes are on the crystal's structure and ground state.", "Only some starts reach its moments, and DFT often gives such a metal moments that the real one lacks, so this one's may not be real."]}, "run_times": {"this_property": ["Our DFT code, r²SCAN single point with density of states, 2 runs (16 atoms, 6×6×6 k-mesh, 11×11×11 k-mesh for the density of states, spin-polarised): 3.6 to 4.1 min each on 16 vCPUs (AMD EPYC)."]}}